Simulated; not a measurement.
{"formula": "CdSb", "space_group": "Pbca", "property": "the elastic constants, and the bulk, shear and Young's moduli", "method": {"name": "small strains, starting from the crystal as relaxed in PBE", "program": "our DFT code", "run_in": "PBE", "as_run": ["Our DFT code strained the relaxed crystal, in PBE."], "in_general": "The cell is strained slightly along each independent direction, its atoms are relaxed, and the elastic constants are read from the stresses, in the ground state's own method and magnetic order. The moduli are Hill's means for a dense polycrystal at 0 K. They say how a perfect crystal gives at first, and nothing of when it yields or breaks. Our DFT code, VASP or ABINIT gives the forces and stresses, and our own scripts fit the constants to them. Outside our DFT code they also relax the atoms, and they correct VASP's stress for its cutoff."}, "notes": ["Our DFT code strained the relaxed crystal, in PBE."], "values": {"bulk_modulus_in_GPa": 39, "shear_modulus_in_GPa": 18, "Young's_modulus_in_GPa": 46}, "structure": {"cell": {"a": 6.594, "b": 8.415, "c": 8.725}, "sites": [["Cd", "8c", 0.0468, 0.1212, 0.1334], ["Sb", "8c", 0.1387, 0.5735, 0.8965]], "relaxed_in": "PBE", "starting_structure": "a measured one from the Crystallography Open Database"}, "notes_on_the_results": {"notes": ["Elastic constants in GPa (atoms relaxed under strains of about 1%, x along a and y in the plane of a and b): C₁₁ = 57.2, C₁₂ = 30.2, C₁₃ = 25.1, C₂₂ = 69.0, C₂₃ = 27.0, C₃₃ = 63.2, C₄₄ = 13.0, C₅₅ = 22.6, C₆₆ = 18.7.", "A polycrystal, by Hill's mean: bulk modulus 39.1 GPa, shear modulus 17.7 GPa, Young's modulus 46.1 GPa, Poisson's ratio 0.30."]}, "run_times": {"this_calculation": ["Our DFT code, PBE relaxation in a fixed cell for the elastic constants, 6 runs (16 atoms, 704 k-points): from 2.0 min (4 steps) to 5.8 min (5 steps) on 16 vCPUs, summing to 23 min."]}}